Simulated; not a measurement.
{"formula": "CaCoRuO6", "space_group": "P312", "property": "Bader charges", "method": {"name": "r²SCAN+U (U = 2.3 eV on Co), with Bader's analysis of the density", "program": "our DFT code", "known_error": "In our tests on over 100 crystals, our DFT code's and VASP's mean charges of an element differed by 0.01 e in the median, and by about 0.3 e at most, in perchlorates, where our DFT code's match a calculation with all the electrons."}, "notes": ["A Bader charge is not an oxidation state: in a salt it's usually smaller, and in an alloy it also counts how the atoms share the space.", "Our own script averages the atoms' charges, and gives any maximum of the density on a bond between two like atoms of a non-metal or metalloid to those atoms.", "The remaining notes are on the crystal's structure and ground state.", "r²SCAN+U can choose the wrong magnetic order, or give one to a crystal that really has none."], "caution": "The crystal's structure or ground state is in some doubt; see the notes after the results.", "structure": {"cell": {"a": 4.986, "c": 4.964}, "sites": [["Ca", "1a", 0, 0, 0], ["Co", "1d", "1/3", "2/3", 0.5], ["Ru", "1f", "2/3", "1/3", 0.5], ["O", "6l", 0.003, 0.3816, 0.7089]], "relaxed_in": "r²SCAN+U (U = 2.3 eV on Co)", "starting_structure": "a calculated one from the Alexandria database"}, "values": {"mean_charges_e": {"Ca": 1.68, "Co": 1.59, "Ru": 2.33, "O": -0.93}, "mean_basin_volumes_Å3": {"Ca": 12.3, "Co": 6.8, "Ru": 9.1, "O": 13.1}}, "ground_state": {"method": "r²SCAN+U", "program": "our DFT code", "energy_above_hull_meV_per_atom": 72, "magnetic_order": "antiferromagnetic"}, "notes_on_the_results": {"notes": ["The remaining notes are on the crystal's structure and ground state.", "The crystal has moments on Ru, which has no U, and in our tests on such compounds so narrow a gap in r²SCAN+U was typically a seventh of HSE06's.", "The ground state leaves out spin–orbit coupling, which is strong on Ru, and can change or remove the moments, and with them the order and any gap."]}, "run_times": {"this_property": ["Our DFT code, r²SCAN+U single point with Bader charges (18 atoms, 196 k-points, spin-polarised): 48 s on 16 vCPUs (AMD EPYC)."]}}